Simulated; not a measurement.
{"formula": "Sc3Sb2Te", "space_group": "P6_3/mmc", "property": "phonon-limited electrical resistivity", "method": {"name": "Harmonic phonons and their coupling to the electrons by linear response in PBEsol, with spin–orbit coupling, and then the Boltzmann equation, whose result our own script scales to the converged plasma energy", "program": "our DFT code", "known_error": "In our tests on 16 heavy metals it gave 0.6 to 1.3 times the measured resistivities, and typically 0.85 times."}, "notes": ["The mesh of phonons stands for a supercell 12 Å wide. The electrons' smearing of 0.4 eV, with which the phonons were calculated, can hide a weak charge-density wave. For the sums over the Fermi surface, the phonons and their coupling were interpolated onto a much denser mesh.", "The resistivity that is given without an axis is the inverse of the conductivity's mean over directions, the mean free path is a mean too, and the plasma energy a root mean square.", "In our tests on 19 superconductors, which were without spin–orbit coupling, λ in PBEsol missed the value inferred from experiment by a factor of 1.4 on average.", "It's in PBEsol since we don't run r²SCAN's linear response with spin–orbit coupling."], "caution": "Some of these results are doubtful; see the notes after them.", "structure": {"cell": {"a": 4.152, "c": 20.275}, "sites": [["Sc", "2a", 0, 0, 0], ["Sc", "4f", "1/3", "2/3", 0.16], ["Sb", "4f", "1/3", "2/3", 0.5824], ["Te", "2b", 0, 0, 0.25]], "relaxed_in": "r²SCAN+rVV10", "starting_structure": "a guess, made by putting other elements into another crystal's structure, and relaxing or resizing it with learned potentials"}, "values": {"resistivity_300K_microohm_cm": 27, "resistivity_by_axis_300K_microohm_cm": {"a": 19, "c": 120}, "resistivity_rise_300K_percent_per_K": 0.37, "resistivity_77K_microohm_cm": 3.9, "resistivity_of_8nm_wire_along_best_of_three_axes_300K_microohm_cm": 37, "current_weighted_mean_free_path_300K_nm": 11, "drude_lifetime_300K_fs": 22, "electronic_thermal_conductivity_by_wiedemann_franz_300K_W_per_m_K": 27, "plasma_energy_eV": 2.8, "plasma_energy_by_axis_eV": {"a": 3.4, "c": 1.2}, "root_mean_square_fermi_speed_1e6_m_per_s": 0.46, "states_of_both_spins_at_fermi_level_per_eV_per_atom": 0.35, "electron_phonon_coupling_lambda": 0.15, "transport_electron_phonon_coupling": 0.19, "phonon_energy_below_which_half_of_the_transport_coupling_lies_meV": 23, "phonon_energy_below_which_half_of_the_resistivity_at_77K_lies_meV": 13}, "ground_state": {"method": "r²SCAN+rVV10", "program": "our DFT code", "energy_above_hull_meV_per_atom": 0, "magnetic_order": "none"}, "notes_on_the_results": {"notes": ["The values aren't for the structure given, but for the one to which it relaxes again in PBEsol without dispersion forces or spin–orbit coupling, where its volume is 2.8% smaller.", "In μΩ cm, the resistivity is 1207 times the transport coupling, λ_tr, over the square of the plasma energy in eV, times 0.95 for how fully 300 K excites the phonons, and times 1.01 for the rest: the current favours the states that scatter least, and the bands change within kT of the Fermi level. The rise with temperature and the value at 77 K are by Ziman's formula, which at 77 K lay 10 to 80% above the full Boltzmann equation in our tests.", "The wire is a square one along a, the best of three directions at right angles, whose walls scatter every electron diffusely. Wires in other directions may differ: in our two tests on cubic metals, they gave up to 7% more in NiAl, and about twice as much in ReO₃.", "The mean free path isn't scaled to the converged plasma energy, and its convergence with the mesh for the Fermi surface wasn't checked. With an eighth of the points on the mesh for the Fermi surface, the resistivity comes out 3% lower, and changes by up to 3% along single directions, and the wire's differs by 1%. The full mesh's density of states is within 3% of the converged one. The phonons' own mesh wasn't refined. The phonons were calculated directly at none of the wavevectors that would double the primitive cell, so an instability there could be missed.", "The remaining notes are on the crystal's structure and ground state.", "An estimate puts this formula's other structure higher. It rests on a stored DFT result in VASP's r²SCAN, shifted by a fit to the scale of our DFT code's r²SCAN+rVV10. Only the shift depends on a structure that a learned potential relaxed."]}, "run_times": {"this_property": ["Our DFT code, PBEsol single point, 2 runs (12 atoms): 8 s (72 k-points) and 15 s (432 k-points) on 4 vCPUs (Intel Xeon).", "Our DFT code, PBEsol relaxation (12 atoms, 162 k-points, 5 steps): 19 s on 4 vCPUs (Intel Xeon).", "Our DFT code, PBEsol+SOC DFPT electron–phonon coupling with its ground state, Boltzmann resistivity and Eliashberg equations (12 atoms, 243 k-points, 9-point q-mesh, 4,608-point fine k- and q-mesh): 3.5 h on 60 vCPUs (Intel Xeon).", "Together these used 211 vCPU-hours."]}}